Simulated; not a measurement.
{"property": "adsorption energy", "adsorbate": "N2", "adsorbate_name": "nitrogen", "adsorbate_formula": "N2", "surface": "bare CoSi₂(111), ending in a Si–Co–Si trilayer", "series": ["Adsorption of light diatomic gases on bare CoSi₂(111), ending in a Si–Co–Si trilayer, changing the molecule", "Adsorption of N2 on bare silicides and aluminides, changing the compound"], "definition": "The energy of the slab with one adsorbate, less those of the relaxed clean slab and the free adsorbate, so that a negative one means binding. It has no zero-point, thermal or spin–orbit term.", "method": "Plane-wave PAW DFT, with a dipole correction and Gaussian smearing of 0.2 eV, extrapolated to none. r²SCAN+rVV10 relaxed the slabs at a cutoff of 570 eV with a shifted 3×3 mesh. rev-vdW-DF2, vdW-DF2 and RPBE each relaxed the lowest structure and its references again, with no search of its own (so a looser form may be lower in it) and with the slab scaled to its own lattice, at 510 eV (570 for vdW-DF2). The free adsorbate is in a box, at Γ with 0.01 eV of smearing. The DFT code's cutoffs are the middle of a smooth edge, and its single points have its search for lower electronic states. The slab's runs have no spin.", "slab": "The slab was cut from the bulk crystal, with 3 Si–Co–Si trilayers. The lowest is held at the bulk's places. Its cell has 54 Si and 27 Co, and one adsorbate on one side, which is 0.91 per nm².", "search": "The learned potential PET-MAD with D3 and another learned potential proposed poses from 208 starts and 24 further moves. DFT took a few steps in 10 trials, and went on to relax 2. The search was for the whole molecule, and didn't look for its reactions, whose products may lie much lower. Starts were put in contact, so a barrier may lie between the gas and a structure here.", "known_errors": "This sort of face wasn't checked against measurements. On others r²SCAN+rVV10 mostly bound small adsorbates too strongly, with mean errors of 23% for atoms, radicals and CO on bare metals, 31% for other molecules there and 41% on bare conducting compounds. Against the RPA on its own structures, on Cu, Ru, Mo and TiN, r²SCAN+rVV10 bound molecules more strongly by 0.42 eV on average (44%, in 38 cases), and atoms and radicals by 0.45 eV (12%, in 17). rev-vdW-DF2 did so by 21% and 13%. In 70 random cases, two searches that were at least as thorough as this one differed by over 0.05 eV in five (by up to 1.2 eV, or about 50%), and in a sixth only one of them found a minimum with the molecule whole. So a lower structure is missed in a few per cent or more. In 25 cases, 1.3 to 2 times the area moved the energy by 0.02 eV on average (1%), and 0.19 at most. On ten metallic faces two more held layers moved CO's and O's energies by 0.06 eV on average (2%), and by 0.13 at most.", "adsorption_energy_eV": {"r²SCAN+rVV10": -0.44, "rev-vdW-DF2": -0.34, "vdW-DF2": 0.05, "RPBE": 0.04}, "agreement": "The functionals disagree on the sign, which is negative only in r²SCAN+rVV10 and rev-vdW-DF2. They span 0.49 eV, or 111% of r²SCAN+rVV10's value.", "in_r²SCAN+rVV10": {"geometry": {"about": "A bond here is a distance within 0.4 Å of the sum of two covalent radii, or 0.3 Å with H.", "binding": "1 of its N is bonded to 1 Co of the surface.", "bonds_to_the_surface": {"adsorbate N to surface Co": {"ang": [1.81], "bond_index_ICOBI": [0.44]}}, "height_of_its_lowest_N_over_the_outermost_Si_ang": 1.57, "its_most_changed_bonds_free_and_adsorbed_ang": {"N–N": [[1.092, 1.113]]}, "largest_move_in_the_slab_but_for_H_ang": {"Co": 0.41}, "shortest_distance_to_its_periodic_images_ang": 11.26}, "parts_of_the_energy_eV": {"straining_the_slab": 0.47, "straining_the_adsorbate": 0.03, "joining_the_two_in_those_shapes": -0.94}, "rVV10's_term_within_the_whole_eV": -0.14, "bader_charges_e": {"net_on_the_adsorbate's_atoms": -0.26, "at_its_closest_bonds_before_and_after": {"adsorbate N": [0.0, -0.34], "surface Co": [-1.02, -0.43]}}, "dipole_of_the_free_adsorbate_debye": 0.0, "work_function_clean_and_covered_eV": [5.33, 5.3], "d_band_centre_of_the_clean_site_from_the_fermi_level_eV": {"Co": -1.28}, "vibrations": {"about": "Harmonic and unscaled. The slab is fixed but for atoms bonded to the adsorbate (unless 6.5 or more times as heavy as their partner), so some modes are partly the slab's. The zero-point change is with all of it fixed. The adsorbed list has only modes with over 12% of their kinetic energy on the adsorbate. Modes against the surface are rough, and those under 100 cm⁻¹ aren't listed.", "free_per_cm": [2430], "adsorbed_per_cm": [2202, 436, 401, 400, 128], "change_of_zero_point_energy_on_adsorption_eV": 0.07}, "other_relaxed_structures": [{"binding": "No atom of it is within bonding distance of the surface, and it has no ordinary hydrogen bond.", "energy_from_the_same_zero_eV": -0.1}], "structure": {"about": "In Å, from the slab's nearest atom, with z along the outward normal.", "cell_ang": [[11.259, 0.0, 0.0], [-5.629, 9.75, 0.0], [0.0, 0.0, 25.0]], "adsorbate": ["N 0.00 0.00 1.81", "N 0.00 0.01 2.92"], "nearest_atoms_of_the_slab": ["Co 0.00 0.00 0.00", "Si 0.00 2.31 0.22", "Si 2.00 -1.15 0.22", "Si -2.00 -1.16 0.22", "Si -1.85 1.07 -1.15", "Si 1.85 1.07 -1.15", "Si 0.00 -2.14 -1.15", "Co -1.88 3.25 -0.42", "Co 1.88 3.25 -0.42", "Co -3.76 0.00 -0.42"]}}, "as_the_other_functionals_relaxed_it": {"rev-vdW-DF2": {"lattice_longer_by_percent": 0.8, "bond_from_its_N_to_Co_ang": 1.81}, "vdW-DF2": {"lattice_longer_by_percent": 3.1, "bond_from_its_N_to_Co_ang": 1.88}, "RPBE": {"lattice_longer_by_percent": 1.6, "bond_from_its_N_to_Co_ang": 1.83}}, "orbital_levels_from_the_vacuum_eV": {"about": "An empty level within 1.2 eV of the vacuum is left out.", "r²SCAN+rVV10": {"free_adsorbate": {"highest_filled": -10.7, "lowest_empty": -1.54}}}, "runs_below": "They are those on the slab with its adsorbate, and any that ran out of memory. The references' had like inputs, and are left out with their warnings. The first steps were stopped after six on purpose, which the DFT code can call a failure.", "run_times": ["relaxations with a learned potential, and not DFT (83 atoms): 20 s on one shared H100.", "search for poses with the learned potential PET-MAD-S 1.6.0 and D3 (83 atoms): 908 s on 16 vCPUs (AMD EPYC).", "r²SCAN+rVV10 first steps from several poses in the DFT code, 3 runs (83 atoms): 682 to 1,911 s each on 8 vCPUs (AMD EPYC, Intel Xeon).", "r²SCAN+rVV10 forces at displaced structures, for vibrations, in the DFT code (83 atoms): 4,373 s on 8 vCPUs (Intel Xeon).", "r²SCAN+rVV10 single point, 2 runs (83 atoms): 255 to 1,320 s each on 8 vCPUs (AMD EPYC, Intel Xeon).", "rev-vdW-DF2 relaxation (83 atoms): 135 s on 8 vCPUs (AMD EPYC).", "rev-vdW-DF2 single point (83 atoms): 183 s on 8 vCPUs (Intel Xeon).", "vdW-DF2 relaxation (83 atoms): 172 s on 8 vCPUs (AMD EPYC).", "vdW-DF2 single point (83 atoms): 88 s on 8 vCPUs (AMD EPYC).", "RPBE relaxation (83 atoms): 116 s on 8 vCPUs (AMD EPYC).", "RPBE single point (83 atoms): 61 s on 8 vCPUs (AMD EPYC)."]}